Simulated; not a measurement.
{"formula": "V3Al", "space_group": "P4/mmm", "property": "electric field gradients and quadrupole couplings", "method": {"name": "r²SCAN", "program": "dft", "known_error": "In our tests on 74 crystals, none a known magnet or with a U, 83 quadrupole couplings lay typically 10% from the measured ones, but small ones can be far off, and in four salts with nearly degenerate d orbitals Fe's Mössbauer splittings were mostly 1.6 to 3 times too large."}, "notes": ["The gradients are for atoms at rest. Vzz is the tensor's principal value of largest size. A coupling is the size of eQVzz/h, for the isotope's tabulated quadrupole moment Q (Stone, IAEA, INDC(NDS)-0833, 2021). A site's number counts its element's sites in the structure's order.", "The gradients are those of the magnetic state, whose order, uneven filling of the orbitals or slight distortion can give a site a gradient or an asymmetry that the structure's symmetry forbids. Where it makes a site's atoms differ, the largest is given. An NQR line leaves out the hyperfine field of that order, which would split it.", "The remaining notes are on the crystal's structure and ground state.", "r²SCAN can give a metal moments that are too large, or that the real one lacks, and can choose the wrong order.", "r²SCAN's large moments on V made several metals' volumes over 5% too large in our tests."], "caution": "Some of these results are doubtful; see the notes after them.", "values": {"sites": {"V1": {"Vzz_1e21_V_per_m2": -2.52, "asymmetry": 0.0, "isotope": "51V", "quadrupole_coupling_size_MHz": 3.17, "highest_NQR_line_MHz": 0.679}, "V2": {"Vzz_1e21_V_per_m2": -2.22, "asymmetry": 0.91, "isotope": "51V", "quadrupole_coupling_size_MHz": 2.79, "highest_NQR_line_MHz": 0.545}, "Al": {"Vzz_1e21_V_per_m2": 1.17, "asymmetry": 0.0, "Vzz_axis": "along c", "isotope": "27Al", "quadrupole_coupling_size_MHz": 4.16, "highest_NQR_line_MHz": 1.25}}}, "structure": {"cell": {"a": 4.235, "c": 3.167}, "sites": [["V", "1a", 0, 0, 0], ["V", "2e", 0, 0.5, 0.5], ["Al", "1c", 0.5, 0.5, 0]], "relaxed_in": "r²SCAN", "starting_structure": "a calculated one from the Alexandria database"}, "ground_state": {"method": "r²SCAN", "program": "dft", "energy_above_hull_meV_per_atom": 63, "magnetic_order": "antiferromagnetic"}, "notes_on_the_results": {"notes": ["By Löwdin's projections, Al's p orbital along the axis of Vzz holds 0.82 electrons, and the two across it 0.98 each on average. These counts move charge from anions to cations, so they compare only between sites with like neighbours, and to about 0.03 electron. In our tests an imbalance of under 0.2 electron followed the gradient poorly.", "At V1 and V2, a coarser mesh of k-points may change the gradient by up to a quarter, or by 0.04 × 10²¹ V/m² where it is small.", "Where the asymmetry is near 1, Vzz's sign and axis say little.", "The remaining notes are on the crystal's structure and ground state.", "The crystal lies 63 meV per atom above another structure of this formula, one from our own calculations in space group Fm-3m."]}, "run_times": {"this_property": ["r²SCAN single point with electric field gradients, 2 runs (8 atoms, spin-polarised): 17 s (1,620 k-points) and 28 s (3,528 k-points) on 16 vCPUs (Intel Xeon).", "r²SCAN single point (8 atoms, 810 k-points, spin-polarised): 27 s on 4 vCPUs (Intel Xeon).", "Together these used 14 vCPU-minutes."]}}